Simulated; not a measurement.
{"formula": "V2Ru2Ga", "space_group": "Cmcm", "property": "Bader charges", "method": {"name": "r²SCAN, with Bader's analysis of the density", "program": "our DFT code", "known_error": "In our tests on over 100 crystals, our DFT code's and VASP's mean charges of an element differed by 0.01 e in the median, and by about 0.3 e at most, in perchlorates, where our DFT code's match a calculation with all the electrons."}, "notes": ["Sites are numbered by element in the order of the structure's list, and are given only where an element's atoms differ by 0.05 e or more.", "A Bader charge is not an oxidation state: in a salt it's usually smaller, and in an alloy it also counts how the atoms share the space.", "Our own script averages the atoms' charges, and gives any maximum of the density on a bond between two like atoms of a non-metal or metalloid to those atoms.", "Electrons between the atoms, as in an electride, count as an atom's unless the density has a maximum there."], "caution": "The crystal's structure or ground state is in some doubt; see the notes after the results.", "values": {"mean_charges_e": {"V": 0.92, "Ru": -0.97, "Ga": 0.12}, "charges_of_unlike_sites_e": {"V1": 1.18, "V2": 0.66, "Ru1": -0.92, "Ru2": -1.03}, "mean_basin_volumes_Å3": {"V": 10.1, "Ru": 17.2, "Ga": 12.4}}, "structure": {"cell": {"a": 3.011, "b": 21.22, "c": 4.189}, "sites": [["V", "4c", 0, 0.0519, 0.25], ["V", "4c", 0, 0.2461, 0.25], ["Ru", "4c", 0, 0.4536, 0.25], ["Ru", "4c", 0, 0.6473, 0.25], ["Ga", "4c", 0, 0.8489, 0.25]], "relaxed_in": "r²SCAN", "starting_structure": "a calculated one from the Alexandria database"}, "ground_state": {"method": "r²SCAN", "program": "our DFT code", "energy_above_hull_meV_per_atom": 79, "magnetic_order": "antiferromagnetic", "kind_of_order_is_decided_in_this_method": false}, "notes_on_the_results": {"notes": ["The remaining notes are on the crystal's structure and ground state.", "The magnetic order is undecided, since the lowest states are too close to rank with confidence. Only some starts reach its moments, and DFT often gives such a metal moments that the real one lacks, so this one's may not be real."]}, "run_times": {"this_property": ["Our DFT code, r²SCAN single point with Bader charges (10 atoms, 720 k-points, spin-polarised): 1.9 min on 16 vCPUs (AMD EPYC)."]}}